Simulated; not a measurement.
{"formula": "NbVMo6", "space_group": "Amm2", "property": "Bader charges", "method": {"name": "r²SCAN, with Bader's analysis of the density", "program": "our DFT code", "known_error": "In our tests on over 100 crystals, our DFT code's and VASP's mean charges of an element differed by 0.01 e in the median, and by about 0.3 e at most, in perchlorates, where our DFT code's match a calculation with all the electrons."}, "notes": ["Sites are numbered by element in the order of the structure's list, and are given only where an element's atoms differ by 0.05 e or more.", "A Bader charge is not an oxidation state: in a salt it's usually smaller, and in an alloy it also counts how the atoms share the space.", "Our own script averages the atoms' charges, and gives any maximum of the density on a bond between two like atoms of a non-metal or metalloid to those atoms.", "Electrons between the atoms, as in an electride, count as an atom's unless the density has a maximum there."], "structure": {"cell": {"a": 4.449, "b": 6.301, "c": 8.893}, "sites": [["Nb", "2a", 0, 0, 0], ["V", "2b", 0.5, 0, 0.2478], ["Mo", "2a", 0, 0, 0.4956], ["Mo", "2b", 0.5, 0, 0.7478], ["Mo", "4d", 0, 0.2482, 0.2482], ["Mo", "4e", 0.5, 0.2474, 0.4977]], "relaxed_in": "r²SCAN", "starting_structure": "a calculated one from the Alexandria database"}, "values": {"mean_charges_e": {"Nb": 0.63, "V": 0.73, "Mo": -0.23}, "charges_of_unlike_sites_e": {"Mo1": -0.09, "Mo2": -0.11, "Mo3": -0.29, "Mo4": -0.29}, "mean_basin_volumes_Å3": {"Nb": 14.2, "V": 11.0, "Mo": 16.6}}, "ground_state": {"method": "r²SCAN", "program": "our DFT code", "energy_above_hull_meV_per_atom": 15, "magnetic_order": "none"}, "run_times": {"this_property": ["Our DFT code, r²SCAN single point with Bader charges (8 atoms, 672 k-points): 55 s on 4 vCPUs (AMD EPYC)."]}}